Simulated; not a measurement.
{"formula": "Sr6PdSb2", "space_group": "P-62m", "property": "Mössbauer parameters", "of": {"nucleus": "121Sb"}, "method": {"name": "r²SCAN+rVV10", "program": "dft", "known_error": "In our tests its isomer shifts missed 16 measured ones by 0.5 mm/s on average, and its quadrupole couplings missed 83 measured ones of various elements, three of them Sb's, by 10% in the median."}, "notes": ["The parameters are for atoms at rest. Velocities are for the γ ray of 37.13 keV. The coupling is eQVzz, for the ground level's tabulated quadrupole moment Q of −543 mb (Stone, IAEA, INDC(NDS)-0833, 2021).", "The hyperfine field rests on the calculated magnetic order, leaves out its orbital and dipolar parts, and isn't given as a value. At Sb in Pd₂MnSb it was 15% too large (Phys. Rev. C 13, OSTI 7362589).", "The isomer shift is against InSb, from the density at the nucleus by a straight line that is fitted to the measured shifts of 16 sites. In our tests that line put InSb itself at +0.47 mm/s, and not at zero. How well it ranks similar crystals hasn't been tested.", "Spin–orbit coupling is left out, which can move the gradients at and beside Sb. In our tests it moved some heavy elements' by next to nothing, and Bi's in Bi₂Se₃ by over half.", "The gradients are those of the magnetic state, whose order, uneven filling of the orbitals or slight distortion can give a site a gradient or an asymmetry that the structure's symmetry forbids."], "caution": "The crystal's structure or ground state is in some doubt; see the notes after the results.", "structure": {"cell": {"a": 8.779, "c": 4.784}, "sites": [["Sr", "3f", 0.4127, 0, 0], ["Sr", "3g", 0.7524, 0, 0.5], ["Pd", "1a", 0, 0, 0], ["Sb", "2d", "1/3", "2/3", 0.5]], "relaxed_in": "r²SCAN+rVV10", "starting_structure": "a calculated one from the Alexandria database"}, "values": {"sites": {"Sb": {"isomer_shift_mm_per_s": 1.3, "quadrupole_coupling_mm_per_s": -0.03, "Vzz_1e21_V_per_m2": 0.067, "asymmetry": 0, "Vzz_axis": "along c", "contact_hyperfine_field_T": null}}}, "ground_state": {"method": "r²SCAN+rVV10", "program": "dft", "energy_above_hull_meV_per_atom": 79, "magnetic_order": "ferromagnetic", "kind_of_order_is_decided_in_this_method": false}, "notes_on_the_results": {"notes": ["At Sb the calculation gives a contact hyperfine field of −1.4 T, counted as positive along the crystal's net spin moment.", "By Löwdin's projections, Sb's valence shell holds 1.47 s and 4.01 p electrons, of which the p orbital along the axis of Vzz holds 1.34 electrons, and the two across it 1.33 each on average. These counts move charge from anions to cations, so they compare only between sites with like neighbours, and to about 0.03 electron. In our tests an imbalance of under 0.2 electron followed the gradient poorly. In a few test crystals an s electron was worth about −19 mm/s of shift, and a p electron +1.", "The remaining notes are on the crystal's structure and ground state.", "The magnetic order is undecided, since a rougher run with opposed spins, which are slight within the atomic spheres, ended near or below parallel spins and wasn't followed up. DFT often gives a metal weak moments that the real one lacks, so this one's may not be real."]}, "run_times": {"this_property": ["r²SCAN+rVV10 single point with electric field gradients, 2 runs (9 atoms, spin-polarised): 80 s (832 k-points) and 3.2 min (1,700 k-points) on 16 vCPUs (Intel Xeon).", "r²SCAN+rVV10 single point (9 atoms, 396 k-points, spin-polarised): 62 s on 16 vCPUs (Intel Xeon).", "Together these used 89 vCPU-minutes."]}}